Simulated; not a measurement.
{"material": "amorphous Ge₄₀Sb₂₂Te₃₈", "family": "infrared chalcogenide glasses", "design": {"base": "Sb", "second": "Ge", "second_percent": 40, "third": "Te", "third_percent": 38, "fourth": null, "fourth_percent": 0}, "nominal_atomic_percent": {"Ge": 40.0, "Sb": 22.0, "Te": 38.0}, "method": "One cell of this glass, which learned potentials quenched from the melt and DFT then relaxed. One cell's values scatter about the glass's. The melts were cooled under a load, which was chosen to bring six trial glasses near their measured densities. So fast a quench leaves more disorder than a real glass has, and the composition may really crystallise or unmix. VASP then calculated the cells in r²SCAN+rVV10 at one k-point, without spin. A cell counts as relaxed if no force is over 0.15 eV/Å. A learned potential proposes how the ions follow a strain or a field, and directions in which it slides are pinned. That can leave one cell's modulus a fifth too high. The moduli are Voigt's averages, an upper bound. Neighbours are counted within 0.4 Å of the sum of their covalent radii but not across four-membered rings, and their means are over the atoms. The mean bond length averages each kind of bond's median. The formation energy is from the elements' crystals and molecules, whose runs had their own cutoff and k-meshes, with no correction. The electrons' responses are plain r²SCAN's. The spectrum is of independent electrons on a finer mesh, with the empty bands raised by HSE06's shift. Tauc's line is fitted where α is 100,000 to 400,000 per cm. The index is at 1550 nm, from that spectrum alone. The index leaves out the defects' absorption, below the Tauc gap or under 0.25 eV in r²SCAN. A nearly gapless cell's index can be a fifth from the others'.", "check_against_measurements": {"summary": "Against measurements on chalcogenide films and glasses, this method's mean error, and its root-mean-square error in a change, were: density 3% low and 4% (32 cases, and 1 with no value); Young's modulus 14% low and 20% (32 cases); index 7% high and 11% (18 cases); dielectric constant κ 4% high and 24% (8 cases, and 2 with no value); Tauc gap 22% low and 29% (27 cases). Over amorphous materials of all sorts, they were 1% high and 2% for 50 bond lengths, and 1% high and 13% for 53 coordination numbers. Between like materials the Tauc gap did no better than predicting no change. There were too few cases to judge dielectric constant κ. No formation energy or thermal conductivity was compared.", "properties": {"density": {"bar": "met", "least_change_taken_as_resolved": "10%"}, "Young's modulus": {"bar": "missed, with an error in a change of 20%, against a bar of 13% and 44% for predicting no change", "least_change_taken_as_resolved": "22%"}, "refractive index": {"bar": "missed, with an error in a change of 11%, against a bar of 3.5% and 22% for predicting no change", "least_change_taken_as_resolved": "13%"}, "mean bond length": {"bar": "missed, with an error in a change of 2.7% among films, against a bar of 2% and 22% for predicting no change", "least_change_taken_as_resolved": "4%"}, "mean coordination number": {"bar": "missed, with an error in a change of 13% (15% among films), against a bar of 10% and 69% for predicting no change", "least_change_taken_as_resolved": "17%"}}, "failed": {"Tauc gap, between like materials": "an error in a change of 29%, against a bar of 9% and 24% for predicting no change"}}, "doubts": ["Its gap in r²SCAN is under 0.25 eV on the spectrum's finer mesh, and defect levels often inflate such a cell's ε∞, which here is 19.4."], "atoms_in_the_cell": {"Ge": 40, "Sb": 22, "Te": 38}, "density_g_per_cm3": 5.585, "youngs_modulus_gpa": 26.724, "mean_coordination": 3.04, "mean_bond_length_angstrom": 2.697, "formation_energy_ev_per_atom": 0.085, "refractive_index": 4.965, "tauc_gap_ev": 0.434, "bulk_modulus_gpa": 21.554, "shear_modulus_gpa": 10.331, "electronic_dielectric_constant": 19.371, "hse06_gap_between_levels_at_gamma_ev": 0.627, "failures": [], "structure_from_the_learned_potential": {"cubic_cell_side_angstrom": 14.441, "positions_angstrom": {"Ge": [[12.109, 4.479, 12.352], [3.994, 5.076, 2.472], [6.402, 6.743, 13.175], [3.125, 3.308, 4.037], [4.833, 12.521, 12.05], [10.186, 4.822, 1.56], [8.273, 12.204, 6.535], [0.207, 5.595, 1.954], [10.207, 0.528, 6.067], [5.801, 6.646, 2.961], [6.531, 7.867, 0.977], [14.289, 2.774, 9.408], [5.474, 10.02, 0.477], [4.653, 8.505, 4.192], [3.268, 1.066, 0.446], [12.023, 5.871, 8.27], [11.278, 5.998, 14.135], [2.261, 8.595, 3.414], [3.609, 3.675, 0.434], [12.816, 9.645, 11.631], [8.867, 8.545, 1.554], [7.586, 5.156, 3.874], [5.141, 14.39, 13.694], [6.257, 5.544, 6.397], [5.447, 10.445, 7.214], [9.904, 4.705, 7.95], [6.135, 11.647, 2.274], [13.225, 13.727, 10.935], [12.188, 2.061, 6.097], [3.062, 9.819, 14.215], [2.311, 6.7, 1.939], [9.586, 1.264, 1.471], [3.588, 14.164, 4.157], [6.438, 10.811, 12.793], [9.078, 7.603, 10.871], [5.812, 10.68, 4.688], [13.456, 6.895, 0.322], [2.607, 7.401, 14.034], [6.676, 1.646, 5.376], [14.182, 4.762, 8.035]], "Sb": [[3.993, 1.749, 10.158], [14.418, 12.756, 6.292], [1.152, 0.612, 4.814], [1.834, 1.436, 8.18], [5.549, 13.656, 9.763], [2.265, 9.493, 10.142], [0.366, 8.235, 5.272], [13.239, 5.995, 4.155], [13.103, 1.083, 12.973], [8.285, 3.369, 9.656], [0.255, 3.976, 5.547], [8.751, 12.172, 12.995], [0.783, 13.364, 9.069], [2.181, 6.145, 6.091], [12.167, 13.813, 3.324], [2.342, 11.521, 12.241], [0.224, 3.326, 12.009], [9.319, 11.094, 2.626], [3.397, 11.62, 8.482], [1.309, 10.476, 1.783], [8.076, 14.428, 11.143], [10.799, 13.343, 9.816]], "Te": [[10.11, 8.337, 13.668], [2.203, 11.075, 5.987], [0.468, 7.137, 12.577], [8.149, 0.999, 7.713], [0.951, 3.309, 1.008], [8.714, 7.107, 7.95], [7.515, 10.81, 8.723], [8.78, 14.44, 3.914], [13.136, 9.168, 1.43], [6.248, 5.274, 9.093], [11.114, 13.417, 0.78], [10.195, 3.822, 5.517], [1.787, 6.103, 8.868], [5.218, 13.894, 6.124], [14.099, 9.982, 9.248], [9.794, 6.782, 3.356], [2.194, 0.887, 12.128], [11.776, 6.581, 10.734], [4.67, 7.855, 6.798], [11.751, 2.883, 2.266], [7.739, 3.94, 1.367], [6.182, 8.636, 11.29], [10.594, 2.321, 12.486], [8.336, 5.25, 12.161], [4.895, 1.601, 2.849], [0.315, 14.031, 2.304], [7.208, 13.645, 0.733], [8.321, 9.808, 5.021], [4.499, 3.492, 6.374], [11.304, 8.093, 7.138], [4.03, 5.494, 12.786], [3.631, 12.499, 2.139], [10.989, 12.463, 7.055], [11.871, 1.947, 8.794], [13.595, 11.93, 12.798], [6.517, 1.89, 12.637], [11.83, 11.089, 4.087], [10.376, 10.665, 10.703]]}}, "structure_relaxed_by_dft": {"cubic_cell_side_angstrom": 14.584, "positions_angstrom": {"Ge": [[12.21, 4.559, 12.407], [4.001, 5.097, 2.399], [6.44, 6.861, 13.242], [3.272, 3.318, 4.045], [4.837, 12.567, 12.29], [10.263, 4.875, 1.542], [8.353, 12.521, 6.569], [0.204, 5.634, 1.89], [10.388, 0.564, 6.144], [5.833, 6.652, 2.902], [6.597, 7.914, 0.943], [14.482, 2.828, 9.505], [5.456, 10.032, 0.481], [4.646, 8.484, 4.159], [3.267, 1.009, 0.595], [12.135, 5.845, 8.327], [11.405, 6.039, 14.24], [2.213, 8.661, 3.424], [3.636, 3.641, 0.408], [12.834, 9.861, 11.723], [8.938, 8.623, 1.486], [7.622, 5.191, 3.84], [5.124, 14.355, 14.04], [6.417, 5.673, 6.412], [5.459, 10.63, 7.095], [9.944, 4.751, 8.08], [5.852, 11.683, 2.304], [13.319, 13.871, 10.882], [12.306, 2.254, 5.986], [3.079, 9.827, 14.323], [2.304, 6.74, 1.953], [9.702, 1.273, 1.623], [3.776, 14.426, 4.25], [6.501, 10.9, 12.979], [9.25, 7.707, 10.998], [5.973, 10.565, 4.569], [13.632, 6.904, 0.186], [2.594, 7.423, 14.173], [6.807, 1.636, 5.497], [14.343, 4.776, 8.056]], "Sb": [[4.073, 1.743, 10.532], [0.109, 13.142, 6.48], [1.352, 0.806, 4.985], [2.017, 1.539, 8.43], [5.569, 13.747, 10.044], [2.284, 9.618, 10.349], [0.296, 8.205, 5.264], [13.331, 6.024, 4.087], [13.232, 1.127, 12.89], [8.249, 3.434, 9.791], [0.231, 4.012, 5.534], [8.902, 12.149, 13.169], [0.936, 13.573, 9.246], [2.213, 6.151, 5.989], [12.341, 13.802, 3.664], [2.347, 11.638, 12.47], [0.204, 3.45, 12.134], [9.555, 11.201, 2.581], [3.396, 11.708, 8.511], [1.297, 10.485, 1.702], [8.12, 14.448, 11.438], [10.828, 13.598, 9.799]], "Te": [[10.29, 8.445, 13.817], [2.075, 11.18, 6.076], [0.523, 7.303, 12.594], [8.269, 1.009, 7.887], [0.956, 3.343, 0.942], [8.818, 7.22, 8.111], [7.562, 10.867, 8.596], [8.831, 0.019, 4.045], [13.344, 9.215, 1.225], [6.291, 5.394, 9.132], [11.368, 13.68, 1.059], [10.161, 3.877, 5.619], [1.868, 6.138, 8.778], [5.291, 14.067, 6.305], [14.263, 10.081, 9.375], [9.794, 6.855, 3.314], [2.176, 0.836, 12.408], [11.906, 6.647, 10.79], [4.735, 7.969, 6.785], [11.823, 2.915, 2.291], [7.823, 3.972, 1.344], [6.226, 8.786, 11.414], [10.709, 2.374, 12.441], [8.437, 5.392, 12.311], [5.129, 1.665, 2.889], [0.316, 14.25, 2.597], [7.181, 13.583, 0.988], [8.514, 10.053, 5.019], [4.619, 3.643, 6.376], [11.423, 8.067, 7.167], [4.083, 5.572, 12.901], [3.438, 12.64, 2.334], [11.065, 12.609, 7.132], [12.1, 1.972, 8.712], [13.502, 12.17, 12.884], [6.66, 1.645, 13.069], [12.014, 10.978, 3.981], [10.319, 10.895, 10.743]]}}, "run_times": ["melt and quench on a learned NEP in LAMMPS, and an anneal on PET-MAD-S 1.6, 6 runs (100 atoms): 887 to 1,475 s each on 4 vCPUs (AMD EPYC).", "r²SCAN+rVV10 relaxation in VASP, 6 runs (100 atoms): 627 to 2,782 s each on 16 vCPUs (AMD EPYC, Intel Xeon).", "r²SCAN response to a field in VASP, with no result, 3 runs: 86 to 112 s each on 16 vCPUs (AMD EPYC).", "r²SCAN+rVV10 elastic constants in VASP, 6 runs (100 atoms): 580 to 1,424 s each on 16 vCPUs (AMD EPYC, Intel Xeon).", "HSE06 levels in VASP, 4 runs (100 atoms): 153 to 344 s each on 16 vCPUs (AMD EPYC).", "r²SCAN optical spectrum in VASP, 4 runs (100 atoms): 309 to 766 s each on 16 vCPUs (AMD EPYC, Intel Xeon).", "r²SCAN response to a field in VASP (100 atoms): 2,854 s on 16 vCPUs (AMD EPYC).", "r²SCAN+rVV10 force constants in VASP (100 atoms): 809 s on 16 vCPUs (AMD EPYC)."]}